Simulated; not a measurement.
{"compound": "Mn(C11H18N)(CO)3", "formula": "C14H18MnNO3", "g_per_mol": 303.2, "ligands_with_charges_guessed_from_their_bond_lengths": {"C11H18N": "CN(C)C(C)(C)C1C=C[CH-]C=C1, bound by 5 C", "CO": "[C-]#[O+], bound by 1 C"}, "crystal": "The start is a measured structure (at 293 K, 2003, Organometallics; COD 4061831). As it's used here, it's in P2_1/c and is made of molecules, with 4 C14H18MnNO3 in a primitive cell.", "method": "Plane-wave PAW DFT in VASP 6.6.1, at 520 eV, without spin–orbit coupling. rev-vdW-DF2 relaxed the crystal, with its cell and in its starting symmetry unless a mode at Γ proved clearly unstable, and the free molecule. r²SCAN-D4, r²SCAN+rVV10 and, in all but the dearest crystals, PBE0-D4 are single points on those structures. The compound is taken to stay this crystal and to evaporate whole: melting, other crystal forms, the loss of a ligand and decomposition weren't calculated, so a value doesn't show that it can be sublimed. Each molecule is in a cube that keeps it over 9 Å from its images, with a dipole correction. The crystal's k-mesh is 2×2×2 for its energies, in a primitive cell of 10.5×11.8×11.8 Å, and repeats over at least 10.5 Å for its relaxation. PBE0's exact exchange is cut off at 7 Å in both phases. No larger or smaller molecule was tried in the vapour. Every method shares rev-vdW-DF2's harmonic vibrations. The crystal has no thermal expansion or disorder, which overstates the entropy of sublimation and the pressure. The gas is ideal, with one conformer and any mirror image. Above its melting point the real pressure is the liquid's, which is lower. The vibrations come from finite differences, of 0.007 Å in the gas and 0.007 Å in the crystal, in a cell of 148 atoms at one k-point, with Phonopy and no dipole–dipole correction. Imaginary modes count as real, and none as under 8 cm⁻¹. By our own approximation, each group that can turn has a weak further spring, so that its entropy tends to a free rotor's and doesn't grow without limit.", "known_errors": ["In a check against measurements, rev-vdW-DF2 met our marks for enthalpies and temperatures, but missed our mark for changes between like compounds. They're mostly halides, carbonyls, cyclopentadienyls and β-diketonates, with no amide or alkoxide. Some vibrations, single points and gases' shapes were redone after its first scores.", "On 69 measured crystals the enthalpy's mean error was 13% in rev-vdW-DF2, 13% in r²SCAN-D4, 19% in r²SCAN+rVV10 and 11% in PBE0-D4, with biases of +8%, +3%, +17% and +3%. Part of that is the measurements', as two of one compound differ by 13% on average, in the 39 that have several. In rev-vdW-DF2 the change between 92 like pairs was off by 14 kJ/mol (81% of its mean size), with the right sign in 40 of the 53 changes of 10 kJ/mol or more.", "On 29, the kelvins at which a measured pressure is reached were off by 8%, 12%, 8% and 12%, in that order of methods, and the pressures by a mean 1.0, 1.6, 1.0 and 1.7 powers of ten. For the 16 metal-organics, hypothetical packings included, log10 of the calculated pressure over the measured one averaged +1.2, +1.9, +0.1 and +2.4, and 9 M(acac)3's entropies of sublimation were 12 to 20% too high, which r²SCAN+rVV10's high enthalpies offset.", "Hypothetical packings were off by 24% in 25 enthalpies and 15% in 6 temperatures, in rev-vdW-DF2. The worst temperature, ZrBr4's, was off by -44%.", "A second DFT program, our DFT code, repeated 44 early crystals' static energies on the same structures. It differed by a mean 1.5% in r²SCAN+rVV10, but was always lower in rev-vdW-DF2: by 4 to 7% for compounds with carbon, and by up to 18% for halides.", "In small crystals, 680 eV (six tested) or finer grids (five) moved the static energies by 0.6% at most. Another 3 Å on the least vacuum and the mesh's least repeat (eleven) moved them by up to 0.3%, or 2% in SbI3. A larger cell for the vibrations moved six crystals' entropies by up to 1.6%, and their lowest optical modes by up to 7%, but in 39 whose first cell had forces of over 0.04 eV/Å it moved the entropy by up to 6%, and in 17 of those a low mode by 10 to 58%. ", "For a random 30 early molecules of over 35 atoms, a longer search of the gas's shapes, from another seed, gained at most 0.6 kJ/mol (0.3% of the static energy). "], "spin": {"net_unpaired_electrons": "0", "about": "No other spin of the crystal's own molecule was calculated."}, "sublimation": [{"change": "Mn(C11H18N)(CO)3, crystal → Mn(C11H18N)(CO)3, gas", "static_energy_kJ_per_mol": {"rev-vdW-DF2": 117.8, "r²SCAN-D4": 107.1, "r²SCAN+rVV10": 124.6, "PBE0-D4": 100.1, "range": "24.5 kJ/mol, 22% of their mean size"}, "enthalpy_at_298_K_kJ_per_mol": {"rev-vdW-DF2": 112.2, "r²SCAN-D4": 101.5, "r²SCAN+rVV10": 119.1, "PBE0-D4": 94.6, "range": "24.5 kJ/mol, 23% of their mean size"}, "entropy_at_298_K_and_1_bar_J_per_mol_K": 231, "zero_point_change_kJ_per_mol": -4.2}], "vapour_pressure_over_the_crystal": {"°C": [25, 75, 125, 175], "log10_Pa": {"r²SCAN-D4": [-0.7, 1.8, 3.7, 5.2], "r²SCAN+rVV10": [-3.8, -0.8, 1.4, 3.1], "PBE0-D4": [0.5, 2.9, 4.6, 6.0]}, "K_at_which_it_is_133_Pa_(1_Torr)": {"rev-vdW-DF2": 393, "r²SCAN-D4": 355, "r²SCAN+rVV10": 417, "PBE0-D4": 331, "range": "86 K, 23% of their mean size"}}, "parts_of_the_first_static_energy_kJ_per_mol": {"parting_the_rigid_molecules_in_rev-vdW-DF2": 120.7, "their_relaxing_in_the_gas_in_rev-vdW-DF2": -2.9, "the_D4_term_of_r²SCAN-D4": 64.6, "the_D4_term_of_PBE0-D4": 104.9}, "in_rev-vdW-DF2": {"mean_bonds_Å": {"measured": {"Mn–C": 2.034}, "relaxed_crystal": {"Mn–C": 2.032}, "gas": {"Mn–C": 2.028}}, "crystal": {"density_g_per_cm3": 1.479, "short_contacts_between_molecules_Å": {"N···H": 2.5, "O···H": 2.4, "C···H": 2.87, "Mn···O": 4.22}, "lowest_optical_modes_at_Γ_cm-1": "33 35 38 43 44 45 46 49 50 52 52 53", "space_group": "P2_1/c", "hall_symbol": "-P 2ybc", "cell_Å_and_degrees": [11.783, 11.774, 10.49, 90.0, 110.675, 90.0], "fractional_sites": "Mn 0.3183 0.5799 0.7395; O 0.4984 0.7479 0.9005; O 0.2282 0.5538 0.9672; O 0.4861 0.3870 0.8390; N 0.1221 0.3462 0.3243; C 0.4265 0.6823 0.8359; C 0.2623 0.5665 0.8759; C 0.4193 0.4633 0.7995; C 0.0429 0.3247 0.1839; C 0.1783 0.2389 0.3850; C 0.3078 0.4184 0.2804; C 0.1372 0.5485 0.2720; C 0.2717 0.4623 0.4980; C 0.2085 0.4428 0.3408; C 0.3506 0.5669 0.5425; C 0.1885 0.4706 0.5796; C 0.3026 0.6728 0.5583; C 0.1352 0.5740 0.5952; C 0.1911 0.6788 0.5828; H 0.0920 0.2924 0.1179; H 0.9926 0.4011 0.1362; H 0.9757 0.2598 0.1845; H 0.2330 0.2483 0.4936; H 0.2375 0.2013 0.3337; H 0.1058 0.1770 0.3769; H 0.3660 0.4938 0.2909; H 0.2681 0.3997 0.1706; H 0.3657 0.3465 0.3318; H 0.1049 0.5415 0.1602; H 0.0586 0.5625 0.3038; H 0.1962 0.6238 0.3003; H 0.3318 0.3888 0.5360; H 0.4426 0.5658 0.5402; H 0.1518 0.3925 0.6062; H 0.3562 0.7498 0.5667; H 0.0570 0.5764 0.6287; H 0.1531 0.7602 0.5970"}, "gas": {"Mn(C11H18N)(CO)3": {"search": "The learned potential OrbMol-v2 relaxed 40 shaken starts, with any groups turned, and no other isomer tried. DFT relaxed the shape that it has in the crystal's start, and the potential's lowest. They ended within 0.3 kJ/mol.", "ligand_atoms_at_bonding_distance": "Mn has 8 C", "dipole_D": 5.08, "symmetry_within_0.3_Å": {"symmetry_number": 1, "is_chiral": true}, "lowest_modes_cm-1": "33 56 56 71 79 82 87 93 143 148 195 214", "structure_Å": "Mn 0.687 -0.833 1.060; O 3.337 -1.881 1.842; O -0.415 -2.009 3.537; O -0.007 -3.098 -0.703; N -2.276 1.671 -2.038; C 2.291 -1.464 1.531; C 0.018 -1.547 2.556; C 0.278 -2.224 0.016; C -2.931 2.896 -2.482; C -2.811 0.538 -2.787; C -0.099 1.708 -3.338; C -0.376 3.016 -1.228; C -0.335 0.465 -1.160; C -0.788 1.736 -1.960; C 1.125 0.355 -0.771; C -1.055 0.234 0.150; C 1.621 0.965 0.394; C -0.618 0.843 1.334; C 0.743 1.251 1.479; H -2.673 3.190 -3.525; H -2.699 3.737 -1.818; H -4.019 2.738 -2.448; H -2.410 -0.416 -2.421; H -2.621 0.595 -3.881; H -3.902 0.510 -2.644; H 0.991 1.809 -3.223; H -0.441 2.543 -3.970; H -0.293 0.767 -3.875; H -0.552 3.905 -1.849; H -0.929 3.132 -0.283; H 0.699 2.987 -1.002; H -0.543 -0.395 -1.816; H 1.848 0.003 -1.511; H -2.054 -0.206 0.136; H 2.696 1.102 0.530; H -1.278 0.884 2.204; H 1.105 1.704 2.401"}}}, "run_times": ["r²SCAN single point on a molecule, to choose its spin, in VASP (37 atoms): 73 s on 16 vCPUs (Intel Xeon).", "rev-vdW-DF2 relaxation of a crystal and its cell in VASP (148 atoms): 1,690 s on 16 vCPUs (AMD EPYC).", "rev-vdW-DF2 force constants of a crystal by finite differences in VASP, 2 runs (148 atoms): 5,993 to 7,762 s each on 16 vCPUs (AMD EPYC).", "phonons and free energies from the force constants, in Phonopy (148 atoms): 4 s on 4 vCPUs (AMD EPYC).", "single points on a crystal, up to r²SCAN+rVV10, in VASP (148 atoms): 988 s on 16 vCPUs (AMD EPYC).", "single points on a crystal, up to PBE0, in VASP (148 atoms): 9,406 s on 32 vCPUs (AMD EPYC).", "rev-vdW-DF2 single point on a molecule in its crystal's shape, in VASP (37 atoms): 286 s on 16 vCPUs (AMD EPYC).", "a search of a molecule's shapes, with the learned potential OrbMol-v2 (37 atoms): 222 s on 8 vCPUs (AMD EPYC).", "rev-vdW-DF2 relaxation of a molecule in VASP, 2 runs (37 atoms): 2,374 to 2,430 s each on 16 vCPUs (AMD EPYC, Intel Xeon).", "rev-vdW-DF2 force constants of a molecule by finite differences in VASP, 5 runs (37 atoms): 1,801 to 2,530 s each on 16 vCPUs (AMD EPYC, Intel Xeon).", "single points on a molecule, up to r²SCAN+rVV10, in VASP (37 atoms): 433 s on 16 vCPUs (Intel Xeon).", "single points on a molecule, up to PBE0, in VASP (37 atoms): 294 s on 16 vCPUs (Intel Xeon)."]}